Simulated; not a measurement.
{"formula": "SrZnBi2", "space_group": "I4/mmm", "property": "Seebeck coefficient against doping and temperature", "of": {"carriers": "electrons"}, "method": {"name": "Boltzmann equation at a constant relaxation time, on r²SCAN's bands with spin–orbit coupling and without rVV10", "program": "The DFT code and BoltzTraP2 26.3.1", "known_error": "In our tests on six undoped semimetals at 300 K, it had the wrong sign in four, and missed the measured coefficients by 9 to 177 μV/K. In later tests with the DFT code on ScAs and WSi₂, whose bands overlap by over 1 eV, it had the right signs, and missed their small coefficients by up to 7 μV/K. In our tests on 18 doped crystals with gaps under 1 eV in r²SCAN, it missed 76 measured coefficients by 24 μV/K in the median, and nine in ten by under 100."}, "notes": ["BoltzTraP2 interpolated the bands from 645 k-points that symmetry leaves distinct, and misses further points near the edges by about 6 meV.", "Each mass is that of one parabolic band with as many electrons and the same conductivity or Seebeck coefficient. Those are of the electrons alone, and count the undoped crystal's own among them.", "While one sign of carrier conducts, the coefficient depends on how the relaxation time changes with energy, and not on its length. The second set of values has scattering in proportion to the density of states, which in doped crystals missed measurements by more, nearly always falling short, and sometimes had the wrong sign. Among undoped semimetals it had the measured sign in CoSi, NbP, NbAs, TaAs and ScAs, but on r²SCAN's bands not in Fe₂VAl.", "Doping only moves the Fermi level in the static crystal's bands, which is crude at 10²¹ per cm³. Phonon drag and polarons are left out, and whether the crystal can be so doped or so heated isn't calculated."], "caution": "Some of these results are doubtful; see the notes after them.", "structure": {"cell": {"a": 4.539, "c": 22.73}, "sites": [["Sr", "4e", 0, 0, 0.1188], ["Zn", "4d", 0, 0.5, 0.25], ["Bi", "4c", 0, 0.5, 0], ["Bi", "4e", 0, 0, 0.3258]], "relaxed_in": "r²SCAN+rVV10", "starting_structure": "a calculated one from the Materials Project"}, "values": {"net_doping_per_cm3": [1e+18, 1e+19, 1e+20, 1e+21], "seebeck_coefficient_microvolt_per_K": {"300 K": [-33, -35, -56, -57], "600 K": [-46, -48, -59, -74], "900 K": [-51, -52, -57, -70]}, "seebeck_coefficient_with_scattering_by_density_of_states_microvolt_per_K": {"300 K": [8, 7, -10, -61], "600 K": [-29, -30, -39, -80], "900 K": [-51, -52, -58, -83]}, "seebeck_coefficient_by_axis_microvolt_per_K": {"a": {"300 K": [-35, -37, -57, -57], "600 K": [-48, -49, -60, -75], "900 K": [-53, -53, -59, -72]}, "c": {"300 K": [11, 9, -8, -31], "600 K": [17, 17, 9, -17], "900 K": [27, 27, 24, 9]}}, "conductivity_over_relaxation_time_1e18_per_ohm_m_s": {"300 K": [68, 68, 73, 200], "600 K": [100, 100, 110, 200], "900 K": [140, 140, 140, 210]}, "conductivity_over_relaxation_time_by_axis_1e18_per_ohm_m_s": {"a": {"300 K": [98, 99, 110, 300], "600 K": [150, 150, 160, 300], "900 K": [200, 200, 200, 310]}, "c": {"300 K": [6.3, 6.2, 6.3, 11], "600 K": [8.4, 8.4, 8.3, 10], "900 K": [9.7, 9.7, 9.6, 9.5]}}, "undoped_seebeck_coefficient_microvolt_per_K": {"300 K": -33, "600 K": -46, "900 K": -51}, "undoped_seebeck_coefficient_with_scattering_by_density_of_states_microvolt_per_K": {"300 K": 9, "600 K": -29, "900 K": -51}, "undoped_seebeck_coefficient_by_axis_microvolt_per_K": {"a": {"300 K": -34, "600 K": -48, "900 K": -53}, "c": {"300 K": 11, "600 K": 17, "900 K": 27}}, "undoped_conductivity_over_relaxation_time_1e18_per_ohm_m_s": {"300 K": 67, "600 K": 100, "900 K": 140}, "undoped_conductivity_over_relaxation_time_by_axis_1e18_per_ohm_m_s": {"a": {"300 K": 98, "600 K": 150, "900 K": 200}, "c": {"300 K": 6.3, "600 K": 8.4, "900 K": 9.7}}, "undoped_carriers_of_each_sign_per_cm3": {"300 K": 1.4e+20, "600 K": 2.7e+20, "900 K": 4.3e+20}, "fermi_level_above_the_conduction_band_bottom_eV": {"300 K": [0.03, 0.03, 0.05, 0.14], "600 K": [0.02, 0.03, 0.04, 0.14], "900 K": [0.02, 0.02, 0.03, 0.14]}, "conductivity_mass_in_electron_masses": {"300 K": [0.12, 0.12, 0.12, 0.14], "600 K": [0.13, 0.13, 0.14, 0.15], "900 K": [0.15, 0.15, 0.15, 0.17]}, "seebeck_mass_in_electron_masses": {"300 K": [2.5, 2.5, 2.5, 2.0], "600 K": [2.1, 2.1, 2.0, 1.6], "900 K": [1.6, 1.6, 1.6, 1.3]}, "highest_power_factor_over_relaxation_time_1e10_W_per_m_K2_s": {"300 K": 79, "600 K": 120, "900 K": 100}, "doping_at_that_power_factor_per_cm3": {"300 K": 7e+20, "600 K": 8e+20, "900 K": 9e+20}, "seebeck_coefficient_at_that_power_factor_microvolt_per_K": {"300 K": -73, "600 K": -80, "900 K": -72}, "overlap_of_these_bands_eV": 0.1}, "ground_state": {"method": "r²SCAN+rVV10", "program": "dft", "energy_above_hull_meV_per_atom": 18, "magnetic_order": "none"}, "notes_on_the_results": {"notes": ["The undoped crystal's own electrons and holes change the coefficient by 10 μV/K or more up to 10²⁰ per cm³ at 300 K, up to 10²¹ at 600 K and up to 10²¹ at 900 K, and the second set's often at heavier doping and lower temperature too. Those values hang on the overlap, and on giving electrons and holes the same relaxation time. r²SCAN can close a real gap. HSE06 gives these bands no gap.", "The bands have an overlap of 0.10 eV, against an overlap of 0.31 eV without spin–orbit coupling. A narrow gap or an overlap can change much with the method, and these results with it.", "Within 0.3 eV of their bottom, the conduction bands have minima at the zone-boundary point k = (0, 0, 1) (one valley), at a point near k = (0.18, 0, 0.56) (8 valleys, 0.01 eV higher), at a point near k = (0.4, 0.05, 0.36) (8 valleys, 0.02 eV higher) and at a point near k = (0.2, 0.19, 0.01) (4 valleys, 0.11 eV higher). Here k is in the reciprocal axes of the conventional cell. Valleys with a barrier of under 15 meV between them count as one.", "If the real crystal has a gap, even HSE06 may leave it too narrow or closed, since the structure was relaxed without one, which can move the bonds that set it.", "The undoped values hang on the overlap, and the coefficient above all on the assumption that electrons and holes have the same relaxation time. At 300 K the two sets disagree even in its sign, so the bands alone don't settle it.", "The values without an axis are for grains of all orientations side by side. It can conduct under 5% as well along c as it does at best, so the coefficient there is of little use, and a few carriers of the other sign can set it.", "The highest power factor is sought among the dopings of 10¹⁷ to 10²¹ per cm³ that give the coefficient the carriers' own sign, and leave the Fermi level within 0.5 eV of the overlap. At 300, 600 and 900 K its coefficient is under 100 μV/K in size, so the carriers' own conduction of heat would leave a poor thermoelectric.", "The remaining notes are on the crystal's structure and ground state.", "Spin–orbit coupling takes the ground state's density of states at the Fermi level from 0.16 to 0.19 per eV per atom."]}, "run_times": {"this_property": ["r²SCAN single point, 2 runs (8 atoms): 7 s (49 k-points) and 18 s (512 k-points) on 4 vCPUs (AMD EPYC).", "r²SCAN single point with band energies, 3 runs (8 atoms, 243 k-points): from 20 s (bands at 40 k-points) to 23 s (bands at 87 k-points) on 4 vCPUs (AMD EPYC), summing to 65 s.", "r²SCAN single point with band energies (8 atoms, 243 k-points, bands at 313 k-points): 9 s on 16 vCPUs (AMD EPYC).", "r²SCAN+SOC single point with band energies, 4 runs (8 atoms, 243 k-points): from 17 s (bands at 30 k-points) to 98 s (bands at 265 k-points) on 16 vCPUs (AMD EPYC), summing to 3.5 min.", "BoltzTraP2, band interpolation and Boltzmann transport (8 atoms, 7 bands, 645 irreducible k-points): 17 s on 4 vCPUs (AMD EPYC).", "BoltzTraP2, band interpolation and search for valleys (8 atoms, 7 bands, 645 irreducible k-points): 18 s on 4 vCPUs (AMD EPYC).", "Together these used 67 vCPU-minutes."]}}